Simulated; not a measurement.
{"material": "amorphous Ge₃₇Te₅₅Se₈", "family": "selector and phase-change alloys", "design": {"base": "Te", "second": "Ge", "second_percent": 37, "third": "Se", "third_percent": 8, "fourth": null, "fourth_percent": 0}, "nominal_atomic_percent": {"Ge": 37.0, "Se": 8.0, "Te": 55.0}, "method": "A learned potential (a NEP) cooled 6 melts of about 100 atoms (starting temperature 1200 K) at 0.7 K/ps, under 0.3 GPa, and another, PET-MAD, annealed them. r²SCAN+rVV10 then relaxed each glass's atoms and volume at 0 K. The melts were cooled under a load, which was chosen to bring six trial glasses near their measured densities. So fast a quench leaves more disorder than a real glass has, and the composition may really crystallise or unmix. The cells were relaxed in r²SCAN+rVV10 at one k-point, without spin, first by VASP and then more tightly by our DFT code, which moved a cell's atoms by up to 1.23 Å. The density, the neighbours, the spectrum and HSE06's levels are our DFT code's, of the cells as it left them. The moduli, the formation energy and any dielectric constant are VASP's, of the cells as VASP had left them. A cell counts as relaxed if no force is over 0.15 eV/Å. A learned potential proposes how the ions follow a strain or a field, and directions in which it slides are pinned. That can leave one cell's modulus a fifth too high. The moduli are Voigt's averages, an upper bound. Neighbours are counted within 0.4 Å of the sum of their covalent radii but not across four-membered rings, and their means are over the atoms. The mean bond length averages each kind of bond's median. The formation energy is from the elements' crystals and molecules, whose runs had their own cutoff and k-meshes, with no correction. The electrons' responses are plain r²SCAN's. The spectrum is our DFT code's, of independent electrons on a 2×2×2 mesh, with the empty bands raised by HSE06's shift. Tauc's line is fitted where α is 100,000 to 400,000 per cm. The index is at 1550 nm, from that spectrum alone. The index leaves out the defects' absorption, below the Tauc gap or under 0.25 eV in r²SCAN. A nearly gapless cell's index can be a fifth from the others'. The gap between a cell's HSE06 levels is left out where its gap at Γ in r²SCAN+rVV10 is under 0.25 eV, as such a cell may have a lower state with spin.", "check_against_measurements": {"summary": "Against measurements on chalcogenide films and glasses, this method's mean error, and its root-mean-square error in a change, were: density 3% low and 4% (32 cases, and 1 with no value); Young's modulus 14% low and 20% (32 cases); index 7% high and 11% (18 cases); dielectric constant κ 4% high and 24% (8 cases, and 2 with no value); Tauc gap 22% low and 29% (27 cases). Over amorphous materials of all sorts, they were 1% high and 2% for 50 bond lengths, and 1% high and 13% for 53 coordination numbers. Between like materials the Tauc gap did no better than predicting no change. There were too few cases to judge dielectric constant κ. No formation energy or thermal conductivity was compared. The check didn't have our DFT code's relaxation, spectra and levels, so the errors with those are untested.", "properties": {"density": {"bar": "met", "least_change_taken_as_resolved": "10%"}, "Young's modulus": {"bar": "missed, with an error in a change of 20%, against a bar of 13% and 44% for predicting no change", "least_change_taken_as_resolved": "22%"}, "refractive index": {"bar": "missed, with an error in a change of 11%, against a bar of 3.5% and 22% for predicting no change", "least_change_taken_as_resolved": "13%"}, "mean bond length": {"bar": "missed, with an error in a change of 2.7% among films, against a bar of 2% and 22% for predicting no change", "least_change_taken_as_resolved": "4%"}, "mean coordination number": {"bar": "missed, with an error in a change of 13% (15% among films), against a bar of 10% and 69% for predicting no change", "least_change_taken_as_resolved": "17%"}}, "failed": {"Tauc gap, between like materials": "an error in a change of 29%, against a bar of 9% and 24% for predicting no change"}}, "density_g_per_cm3": {"mean": 5.359, "standard_error": 0.042, "cells": 6}, "youngs_modulus_gpa": null, "refractive_index": {"mean": 4.375, "standard_error": 0.116, "cells": 6}, "tauc_gap_ev": {"mean": 0.465, "standard_error": 0.065, "cells": 6}, "mean_coordination": {"mean": 2.76, "standard_error": 0.015, "cells": 6}, "mean_bond_length_angstrom": {"mean": 2.647, "standard_error": 0.012, "cells": 6}, "formation_energy_ev_per_atom": {"mean": 0.027, "standard_error": 0.002, "cells": 6}, "reuss_lower_bound_on_youngs_modulus_gpa": null, "neighbours": {"Ge": {"Ge": {"number": 0.243, "median_distance_angstrom": 2.527}, "Se": {"number": 0.468, "median_distance_angstrom": 2.447}, "Te": {"number": 2.824, "median_distance_angstrom": 2.664}}, "Se": {"Ge": {"number": 2.167, "median_distance_angstrom": 2.447}, "Te": {"number": 0.062, "median_distance_angstrom": 2.609}}, "Te": {"Ge": {"number": 1.9, "median_distance_angstrom": 2.664}, "Te": {"number": 0.406, "median_distance_angstrom": 2.843}}}, "spectrum": {"note": "Near and below the gap it includes the defect states that so fast a quench leaves. There one cell's transition can dominate, and so coarse a mesh can exaggerate it. Points that those lowest transitions dominate are left out.", "photon_energy_ev": [1.0, 1.5, 2.0, 2.5, 3.0, 3.5], "epsilon_2": [6.968, 10.669, 12.417, 12.954, 13.437, 13.726]}, "each_cells_hse06_gap_between_levels_at_gamma_ev": null, "hse06_shift_of_the_spectrum_ev": 0.295, "each_cells_refractive_index": [4.183, 4.76, 4.572, 4.233, 4.544, 3.985], "notes_on_the_results": {"why_null": "Values of each_cells_hse06_gap_between_levels_at_gamma_ev, youngs_modulus_gpa and reuss_lower_bound_on_youngs_modulus_gpa that aren't known to be sound are left out.", "remarks": ["Cell 2 gave no response to a field. As VASP had left it, its gap in r²SCAN is under 0.25 eV, which is too narrow for a finite field.", "Cell 3 gave no response to a field. As VASP had left it, its gap in r²SCAN is under 0.25 eV, which is too narrow for a finite field.", "Cell 4 gave no response to a field. As VASP had left it, its electrons didn't converge along every axis, and its response is left out.", "HSE06's highest filled and lowest empty levels at Γ may be a defect's.", "HSE06's shift is how much further apart it puts the six levels on each side of the gap, on average, than r²SCAN does.", "Tauc's line is fitted to the cells' mean r²SCAN spectrum of independent electrons, raised by HSE06's shift, where α is 100,000 to 400,000 cm⁻¹.", "The cells that have a spectrum have a mean density of 5.359 g/cm³.", "These cells' mean spectrum absorbs at the index's wavelength (α is about 40,000 cm⁻¹), so that figure is the real part."]}, "run_times": ["melt and quench on a learned NEP in LAMMPS, and an anneal on PET-MAD-S 1.6, 6 runs (100 atoms): 1,004 to 1,510 s each on 4 vCPUs (AMD EPYC).", "r²SCAN+rVV10 relaxation in our DFT code, 6 runs (100 atoms): 91 to 365 s each on 8 vCPUs (AMD EPYC, Intel Xeon).", "r²SCAN optical spectrum and HSE06 levels in our DFT code, 6 runs (100 atoms): 118 to 296 s each on 16 vCPUs (AMD EPYC, Intel Xeon)."]}